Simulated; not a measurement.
{"material": "In on GaAs(001)", "family": "semiconductors under one contact", "design": {"semiconductor": "GaAs", "face": "(001)", "contact": "In"}, "name": "In on GaAs(001)", "semiconductor": "GaAs", "semiconductor_face": "(001)", "contact": "In", "contact_structure": "body-centred tetragonal", "contact_space_group": "I4/mmm", "spin": "none, so any magnetic order is left out", "terminating_element": null, "segregated_element": null, "method": "Periodic cells of alternating semiconductor and contact, each with two interfaces and its own orientation of the contact, which takes the strain. The learned potential PET-MAD chose each cell's endings and arrangement. Our DFT code then relaxed all but the semiconductor's middle in r²SCAN (PAW, 480 eV). A barrier joins r²SCAN's Fermi level to the bulk's HSE06 band edges through the electrostatic potential in that middle, with spin–orbit coupling in the valence edge. It and the interface energy are means of the cell's two interfaces. The interface energy is against the bulk semiconductor and the strained contact, whose strain energy is the learned potential's, at the chemical potentials given, and against the pure element for any added atoms. A relaxation has settled once its forces are under 0.12 eV/Å and the next step promises under 0.03 eV, or once they are under 0.35 eV/Å and two steps have gained under 0.03 eV.", "check_against_measurements": {"summary": "The calculated electron barriers were compared with 84 published values, for cleanly laid metals and a few silicides on 16 semiconductors, and their difference between two semiconductors under one contact was 0.42 eV off (root mean square), or 0.38 eV without two partly finished cases. Diamond, SiC, GaN and ZnO were then set aside, as their barriers had been 0.6 to 1.2 eV off in separate checks of changing the contact, and on the other eleven it was 0.30 eV off, against 0.58 eV for predicting none, with barriers that were 0.16 eV too low on average, and nearly 0.4 eV on ZnS, ZnTe and CdTe. The difference between two contacts on one III–V crystal was worse than predicting none, and so was that between two nitrides or other such compounds on Si or Ge. On Ge, counting a later comparison, six of the seven contacts that were calculated under 0.35 eV measure 0.49 to 0.60. The ordered alloys, InAs, GaSb, AlSb, AlP, BP, BAs, BeTe, CdSe, the polar faces of CdS, compound contacts on any of these but Si and Ge, hole barriers, interface energies and the effect of changing the face are unchecked.", "properties": {"electron barrier": {"bar": "missed, with an error in a change of 0.42 eV, against a bar of 0.40 and 1.50 for predicting no change, once two partly finished cases are counted", "least_change_taken_as_resolved": "0.45 eV"}}, "failed": {"a barrier's change between two contacts on one III–V crystal": "an error in a change of 0.22 eV, against a bar of 0.40 and 0.17 for predicting no change", "a barrier's change between two nitrides or other such compounds on Si or Ge": "an error in a change of 0.36 eV, against a bar of 0.40 and 0.26 for predicting no change"}}, "notes": ["arsenic's chemical potential is against its layers as r²SCAN relaxed them, which lie much further apart than in grey arsenic", "every interface is clean and at 0 K; the search lets the outer 3 to 4 Å of each crystal mix, which for a reactive metal can take up most or all of the contact, as that may be only 11 Å thick", "the search is short and can miss the lowest arrangement, and the barriers have no image lowering or band bending", "the k-mesh is shifted to leave out the zone's centre, so states at a band's very edge aren't sampled; a negative barrier means that the Fermi level lies in the band, and its size is rough", "VASP supplied the band edges' small steps from the k-mesh to the true extrema, and the spin–orbit shift"], "caution": "Some of these results are doubtful; see the notes after them.", "electron_barrier_eV": 0.85, "hole_barrier_eV": 0.38, "hse06_band_gap_eV": 1.23, "interface_energy_J_per_m2": 0.28, "values_are": "means over the cells", "cells_without_a_result": 0, "barrier_standard_error_eV": 0.07, "barrier_standard_error_is": "from the 0.14 eV by which such a contact's cells usually scatter", "chemical_potentials_against_the_elements_eV": {"Ga": -0.45, "As": -0.45, "In": 0.0}, "cells": [{"contact_face": "(101)", "contact_strains_percent": [4.9, -4.9], "area_angstrom2": 48.2, "formula": "As29Ga24In31", "electron_barrier_eV": 0.79, "hole_barrier_eV": 0.44, "interface_energy_J_per_m2": 0.28, "k_mesh": [6, 4, 1], "largest_force_eV_per_angstrom": 0.055, "relaxation_settled": true, "thickest_mixed_layer_angstrom": 1.7, "contact_atoms": 31, "contact_atoms_over_3.6_angstrom_from_the_semiconductors": 20, "structure_from_the_learned_potential": {"lattice_angstrom": [[4.01, 4.01, 0.0], [-8.019, 4.01, 0.0], [-2.145, 1.945, 43.039]], "species": ["In", "In", "In", "In", "In", "In", "In", "As", "In", "In", "In", "As", "As", "As", "Ga", "Ga", "Ga", "As", "As", "As", "Ga", "Ga", "Ga", "As", "As", "As", "Ga", "Ga", "Ga", "As", "As", "As", "Ga", "Ga", "Ga", "As", "As", "As", "Ga", "Ga", "Ga", "As", "As", "As", "Ga", "Ga", "Ga", "As", "As", "As", "Ga", "Ga", "Ga", "As", "As", "As", "Ga", "Ga", "Ga", "As", "As", "As", "In", "In", "In", "As", "In", "In", "In", "In", "In", "In", "In", "In", "In", "In", "In", "In", "In", "In", "In", "In", "In", "In"], "cartesian_positions_angstrom": [[-3.292, 5.073, -17.513], [2.64, 3.372, -17.644], [-0.456, 2.308, -17.28], [-6.237, 4.025, -17.272], [-3.746, 1.83, -16.833], [-1.755, 4.015, -15.211], [1.921, 2.892, -14.898], [-6.098, 4.24, -14.561], [-3.834, 4.024, -13.131], [3.804, 4.018, -12.97], [0.109, 4.039, -12.959], [-3.99, 2.065, -11.374], [-3.984, 5.98, -11.367], [-0.04, 2.011, -11.317], [-6.002, 5.973, -9.954], [-2.02, 2.013, -9.9], [-2.001, 6.024, -9.946], [-2.002, 4.022, -8.505], [2.001, 3.985, -8.526], [-6.01, 3.998, -8.505], [-0.007, -0.005, -7.098], [0.007, 4.004, -7.091], [-4.005, 4.015, -7.085], [-4.011, 6.016, -5.669], [-0.0, 1.997, -5.673], [-4.007, 2.002, -5.673], [-2.005, 2.005, -4.253], [-2.005, 6.015, -4.253], [-6.015, 6.015, -4.253], [-2.005, 4.01, -2.835], [-6.015, 4.01, -2.835], [2.005, 4.01, -2.835], [0.0, 0.0, -1.418], [0.0, 4.01, -1.418], [-4.01, 4.01, -1.418], [0.0, 2.005, 0.0], [0.0, 6.015, 0.0], [-4.01, 6.015, 0.0], [-2.005, 6.015, 1.418], [2.005, 2.005, 1.418], [-2.005, 2.005, 1.418], [-6.015, 4.01, 2.835], [2.005, 4.01, 2.835], [-2.005, 4.01, 2.835], [0.0, 4.01, 4.253], [-4.01, 4.01, 4.253], [0.0, 0.0, 4.253], [-0.003, 6.012, 5.675], [-4.011, 6.014, 5.668], [-0.0, 2.006, 5.675], [2.007, 2.014, 7.089], [-2.011, 6.011, 7.089], [-2.007, 2.007, 7.094], [-6.022, 4.012, 8.502], [-2.022, 4.01, 8.518], [2.021, 4.011, 8.521], [-0.001, 4.014, 9.908], [-4.041, 4.02, 9.938], [-7.997, 4.007, 9.954], [-0.014, 6.001, 11.331], [0.007, 2.03, 11.353], [-4.015, 6.01, 11.378], [-2.016, 2.017, 13.03], [1.996, 2.191, 13.071], [-1.997, 5.791, 13.054], [-6.015, 3.987, 14.591], [0.029, 4.094, 14.844], [-3.258, 3.785, 15.058], [3.273, 4.162, 15.025], [-6.086, 3.923, 17.426], [0.292, 5.668, 17.539], [-0.55, 2.261, 17.316], [2.597, 2.952, 17.658], [-2.926, 4.996, 17.709], [-0.556, 6.855, 20.41], [-3.709, 6.071, 20.53], [1.152, 1.236, 20.243], [1.97, 4.555, 20.168], [-1.248, 3.687, 19.984], [-1.807, 6.002, 23.295], [-4.984, 5.052, 23.196], [3.855, 4.344, 22.999], [0.567, 3.515, 22.768], [-2.526, 2.797, 22.784]]}, "structure_relaxed_in_r2scan": {"lattice_angstrom": [[4.01, 4.01, 0.0], [-8.019, 4.01, 0.0], [-2.574, 1.596, 43.237]], "species": ["In", "In", "In", "In", "In", "In", "In", "As", "In", "In", "In", "As", "As", "As", "Ga", "Ga", "Ga", "As", "As", "As", "Ga", "Ga", "Ga", "As", "As", "As", "Ga", "Ga", "Ga", "As", "As", "As", "Ga", "Ga", "Ga", "As", "As", "As", "Ga", "Ga", "Ga", "As", "As", "As", "Ga", "Ga", "Ga", "As", "As", "As", "Ga", "Ga", "Ga", "As", "As", "As", "Ga", "Ga", "Ga", "As", "As", "As", "In", "In", "In", "As", "In", "In", "In", "In", "In", "In", "In", "In", "In", "In", "In", "In", "In", "In", "In", "In", "In", "In"], "cartesian_positions_angstrom": [[-3.275, 5.135, -17.461], [2.528, 3.245, -17.554], [-0.52, 2.206, -17.591], [-6.29, 4.045, -17.189], [-3.806, 1.825, -16.844], [-1.679, 3.76, -15.279], [1.844, 3.072, -14.797], [-6.086, 4.397, -14.518], [-3.789, 4.047, -13.161], [3.829, 4.035, -12.95], [-0.022, 4.019, -12.854], [-4.004, 2.106, -11.356], [-3.975, 5.98, -11.355], [-0.04, 1.983, -11.242], [-5.982, 5.974, -9.935], [-2.041, 2.007, -9.875], [-2.004, 6.036, -9.931], [-2.005, 4.029, -8.493], [1.996, 3.984, -8.507], [-6.008, 4.004, -8.485], [-0.008, 0.0, -7.089], [-0.0, 3.998, -7.082], [-4.003, 4.015, -7.074], [-4.012, 6.02, -5.664], [-0.002, 1.999, -5.665], [-4.006, 2.001, -5.67], [-2.005, 2.005, -4.253], [-2.005, 6.015, -4.253], [-6.015, 6.015, -4.253], [-2.005, 4.01, -2.835], [-6.015, 4.01, -2.835], [2.005, 4.01, -2.835], [0.0, 0.0, -1.418], [0.0, 4.01, -1.418], [-4.01, 4.01, -1.418], [0.0, 2.005, 0.0], [0.0, 6.015, 0.0], [-4.01, 6.015, 0.0], [-2.005, 6.015, 1.418], [2.005, 2.005, 1.418], [-2.005, 2.005, 1.418], [-6.015, 4.01, 2.835], [2.005, 4.01, 2.835], [-2.005, 4.01, 2.835], [0.0, 4.01, 4.253], [-4.01, 4.01, 4.253], [0.0, 0.0, 4.253], [0.01, 6.013, 5.666], [-4.003, 6.013, 5.66], [0.012, 2.009, 5.663], [2.018, 2.013, 7.076], [-1.997, 6.008, 7.072], [-1.988, 2.008, 7.078], [-6.009, 4.011, 8.477], [-1.995, 4.012, 8.489], [2.057, 4.014, 8.492], [0.038, 4.016, 9.865], [-4.021, 4.017, 9.892], [-7.97, 4.0, 9.946], [0.009, 6.009, 11.272], [0.09, 2.047, 11.311], [-4.011, 5.987, 11.34], [-1.968, 2.157, 12.92], [2.042, 2.188, 13.098], [-1.978, 5.75, 12.99], [-6.125, 3.939, 14.546], [-0.114, 4.277, 14.979], [-3.351, 3.537, 15.119], [3.152, 4.291, 14.959], [-6.058, 3.998, 17.38], [0.265, 5.759, 17.795], [-0.367, 2.308, 17.314], [2.728, 3.042, 17.667], [-2.95, 5.041, 17.653], [-0.782, 6.843, 20.587], [-3.878, 5.958, 20.559], [0.909, 1.152, 20.238], [1.765, 4.423, 20.191], [-1.458, 3.586, 19.852], [-1.687, 6.145, 23.494], [-4.791, 5.167, 23.36], [3.988, 4.361, 23.297], [0.738, 3.562, 22.955], [-2.306, 2.688, 22.685]]}}, {"contact_face": "(211)", "contact_strains_percent": [2.5, -0.3], "area_angstrom2": 96.5, "formula": "As55Ga48In47", "electron_barrier_eV": 0.87, "hole_barrier_eV": 0.35, "interface_energy_J_per_m2": 0.29, "k_mesh": [4, 2, 1], "largest_force_eV_per_angstrom": 0.056, "relaxation_settled": true, "thickest_mixed_layer_angstrom": 1.9, "contact_atoms": 47, "contact_atoms_over_3.6_angstrom_from_the_semiconductors": 32, "structure_from_the_learned_potential": {"lattice_angstrom": [[-8.019, 0.0, 0.0], [-4.01, -12.029, 0.0], [-0.514, -4.04, 38.295]], "species": ["In", "In", "In", "In", "In", "In", "In", "In", "In", "In", "In", "In", "In", "In", "In", "As", "As", "As", "As", "As", "As", "Ga", "Ga", "Ga", "Ga", "Ga", "Ga", "As", "As", "As", "As", "As", "As", "Ga", "Ga", "Ga", "Ga", "Ga", "Ga", "As", "As", "As", "As", "As", "As", "Ga", "Ga", "Ga", "Ga", "Ga", "Ga", "As", "As", "As", "As", "As", "As", "Ga", "Ga", "Ga", "Ga", "Ga", "Ga", "As", "As", "As", "As", "As", "As", "Ga", "Ga", "Ga", "Ga", "Ga", "Ga", "As", "As", "As", "As", "As", "As", "Ga", "Ga", "Ga", "Ga", "Ga", "Ga", "As", "As", "As", "As", "As", "As", "Ga", "Ga", "Ga", "Ga", "Ga", "Ga", "As", "As", "As", "As", "As", "As", "Ga", "Ga", "Ga", "Ga", "Ga", "Ga", "As", "As", "As", "As", "As", "As", "In", "In", "In", "In", "In", "In", "As", "In", "In", "In", "In", "In", "In", "In", "In", "In", "In", "In", "In", "In", "In", "In", "In", "In", "In", "In", "In", "In", "In", "In", "In", "In", "In"], "cartesian_positions_angstrom": [[-12.019, -10.352, -15.75], [-8.008, -5.755, -16.114], [-4.923, -0.507, -15.904], [-6.188, -8.09, -15.394], [-4.184, -5.833, -15.766], [-1.953, -3.722, -14.893], [-5.983, -3.177, -15.229], [-5.924, -12.658, -14.788], [-10.143, -8.089, -14.772], [-4.462, -8.079, -12.954], [-7.856, -8.043, -12.968], [-11.463, -12.026, -13.134], [-4.379, -0.028, -13.023], [-7.762, -3.977, -12.988], [-4.238, -4.032, -12.994], [-4.004, -10.108, -11.371], [-8.012, -10.074, -11.345], [-7.982, -6.0, -11.355], [-7.977, -1.943, -11.37], [-4.025, -2.009, -11.344], [-4.051, -6.043, -11.349], [-10.032, -9.989, -9.941], [-5.997, -10.101, -9.938], [-1.984, -1.989, -9.973], [-10.021, -6.006, -9.966], [-6.019, -6.015, -9.884], [-6.015, -2.006, -9.906], [-2.0, -4.001, -8.543], [-10.025, -12.01, -8.514], [-6.008, -8.06, -8.528], [-2.002, -0.032, -8.49], [-6.018, -4.008, -8.485], [-10.022, -7.998, -8.52], [-4.001, -4.006, -7.095], [-8.028, -12.028, -7.088], [-12.019, -12.032, -7.085], [-8.027, -4.013, -7.086], [-4.011, -8.02, -7.096], [-8.011, -8.027, -7.1], [-8.02, -6.024, -5.675], [-8.02, -2.009, -5.668], [-4.008, -6.014, -5.676], [-4.009, -2.006, -5.67], [-8.02, -10.026, -5.67], [-4.008, -10.025, -5.671], [-6.015, -10.024, -4.253], [-6.015, -6.015, -4.253], [-10.024, -10.024, -4.253], [-10.024, -6.015, -4.253], [-2.005, -2.005, -4.253], [-6.015, -2.005, -4.253], [-6.015, -8.019, -2.835], [-6.015, -4.01, -2.835], [-10.024, -8.019, -2.835], [-2.005, -4.01, -2.835], [-2.005, 0.0, -2.835], [-6.015, 0.0, -2.835], [-4.01, -12.029, -1.418], [-4.01, -8.019, -1.418], [-8.019, -12.029, -1.418], [-8.019, -8.019, -1.418], [-8.019, -4.01, -1.418], [-4.01, -4.01, -1.418], [-4.01, -10.024, 0.0], [-4.01, -6.015, 0.0], [-8.019, -10.024, 0.0], [-8.019, -6.015, 0.0], [-8.019, -2.005, 0.0], [-4.01, -2.005, 0.0], [-6.015, -2.005, 1.418], [-10.024, -10.024, 1.418], [-2.005, -2.005, 1.418], [-6.015, -10.024, 1.418], [-6.015, -6.015, 1.418], [-2.005, -6.015, 1.418], [-10.024, -12.029, 2.835], [-10.024, -8.019, 2.835], [-6.015, -12.029, 2.835], [-6.015, -8.019, 2.835], [-6.015, -4.01, 2.835], [-2.005, -4.01, 2.835], [-4.01, -4.01, 4.253], [-8.019, -12.029, 4.253], [-8.019, -4.01, 4.253], [-4.01, -12.029, 4.253], [-4.01, -8.019, 4.253], [-8.019, -8.019, 4.253], [-4.015, -2.015, 5.666], [-8.02, -10.014, 5.666], [-8.017, -2.019, 5.67], [-4.014, -10.021, 5.665], [-4.007, -6.013, 5.677], [-8.024, -6.011, 5.683], [-6.017, -10.008, 7.085], [-10.028, -9.999, 7.081], [-2.011, -6.013, 7.116], [-6.015, -2.029, 7.096], [-6.012, -5.996, 7.099], [-2.01, -2.026, 7.079], [-6.013, -7.999, 8.512], [-10.041, -8.018, 8.544], [-6.01, 0.004, 8.452], [-6.02, -12.04, 8.455], [-2.02, -4.009, 8.548], [-5.999, -4.017, 8.565], [-8.007, -8.002, 9.937], [-4.038, -7.965, 9.98], [-12.024, -12.016, 9.841], [-4.015, -0.04, 9.863], [-8.029, -4.032, 9.966], [-3.998, -4.028, 10.031], [-8.071, -6.038, 11.389], [-4.115, -10.036, 11.294], [-4.024, -6.011, 11.507], [-7.939, -10.086, 11.264], [-7.986, -1.947, 11.276], [-4.03, -1.967, 11.399], [-10.02, -6.124, 13.195], [-6.037, -10.442, 13.056], [-6.102, -6.009, 13.121], [-6.06, -1.618, 13.023], [-1.953, -1.546, 12.903], [-10.029, -10.178, 12.744], [-6.451, -3.784, 14.606], [-9.38, -3.728, 14.712], [-10.256, -11.678, 15.206], [-6.412, -8.278, 14.86], [-5.203, -12.212, 15.406], [-9.469, -8.433, 14.977], [-4.195, -4.186, 16.123], [-10.387, -9.558, 17.708], [-1.794, -2.669, 17.56], [-3.941, -7.142, 16.119], [-7.839, -12.19, 16.742], [-7.477, -4.701, 17.096], [-7.315, -0.808, 17.888], [-2.083, -6.061, 18.433], [-5.377, -9.832, 17.435], [-4.873, -2.428, 18.564], [-7.763, -7.733, 17.49], [-7.476, -3.738, 20.064], [-3.2, -8.216, 20.366], [-1.778, -0.683, 20.007], [-5.126, -5.668, 19.022], [-7.956, -10.67, 19.288], [-8.787, -6.326, 21.251], [-2.875, -11.364, 20.489], [-2.808, -3.831, 20.524], [-6.302, -8.252, 20.18], [-4.987, -1.66, 21.5]]}, "structure_relaxed_in_r2scan": {"lattice_angstrom": [[-8.019, 0.0, 0.0], [-4.01, -12.029, 0.0], [-0.753, -4.075, 38.344]], "species": ["In", "In", "In", "In", "In", "In", "In", "In", "In", "In", "In", "In", "In", "In", "In", "As", "As", "As", "As", "As", "As", "Ga", "Ga", "Ga", "Ga", "Ga", "Ga", "As", "As", "As", "As", "As", "As", "Ga", "Ga", "Ga", "Ga", "Ga", "Ga", "As", "As", "As", "As", "As", "As", "Ga", "Ga", "Ga", "Ga", "Ga", "Ga", "As", "As", "As", "As", "As", "As", "Ga", "Ga", "Ga", "Ga", "Ga", "Ga", "As", "As", "As", "As", "As", "As", "Ga", "Ga", "Ga", "Ga", "Ga", "Ga", "As", "As", "As", "As", "As", "As", "Ga", "Ga", "Ga", "Ga", "Ga", "Ga", "As", "As", "As", "As", "As", "As", "Ga", "Ga", "Ga", "Ga", "Ga", "Ga", "As", "As", "As", "As", "As", "As", "Ga", "Ga", "Ga", "Ga", "Ga", "Ga", "As", "As", "As", "As", "As", "As", "In", "In", "In", "In", "In", "In", "As", "In", "In", "In", "In", "In", "In", "In", "In", "In", "In", "In", "In", "In", "In", "In", "In", "In", "In", "In", "In", "In", "In", "In", "In", "In", "In"], "cartesian_positions_angstrom": [[-12.011, -10.419, -15.771], [-7.792, -5.824, -16.23], [-4.776, -0.811, -16.06], [-6.18, -8.202, -15.306], [-4.188, -5.861, -15.841], [-1.908, -3.67, -15.113], [-6.078, -3.276, -15.051], [-5.97, -12.648, -14.756], [-10.139, -8.112, -14.908], [-4.408, -8.055, -12.928], [-7.938, -8.038, -12.943], [-11.459, -11.98, -13.139], [-4.424, -0.002, -13.077], [-8.011, -3.962, -12.944], [-4.028, -4.001, -13.029], [-4.026, -10.096, -11.349], [-8.038, -10.08, -11.33], [-8.009, -5.996, -11.319], [-7.997, -1.895, -11.357], [-4.026, -1.979, -11.349], [-4.031, -6.002, -11.345], [-10.047, -9.987, -9.931], [-6.022, -10.08, -9.933], [-2.003, -1.958, -9.961], [-10.033, -6.008, -9.93], [-6.013, -5.988, -9.895], [-6.016, -2.011, -9.919], [-2.008, -3.982, -8.537], [-10.03, -12.014, -8.514], [-6.015, -8.036, -8.533], [-2.017, -0.009, -8.476], [-6.024, -3.995, -8.481], [-10.026, -8.002, -8.5], [-4.002, -3.998, -7.092], [-8.04, -12.022, -7.081], [-12.023, -12.03, -7.086], [-8.038, -4.005, -7.087], [-4.02, -8.016, -7.093], [-8.011, -8.015, -7.095], [-8.021, -6.012, -5.673], [-8.022, -2.003, -5.667], [-4.01, -6.009, -5.676], [-4.012, -2.0, -5.667], [-8.021, -10.016, -5.67], [-4.01, -10.021, -5.672], [-6.015, -10.024, -4.253], [-6.015, -6.015, -4.253], [-10.024, -10.024, -4.253], [-10.024, -6.015, -4.253], [-2.005, -2.005, -4.253], [-6.015, -2.005, -4.253], [-6.015, -8.019, -2.835], [-6.015, -4.01, -2.835], [-10.024, -8.019, -2.835], [-2.005, -4.01, -2.835], [-2.005, 0.0, -2.835], [-6.015, 0.0, -2.835], [-4.01, -12.029, -1.418], [-4.01, -8.019, -1.418], [-8.019, -12.029, -1.418], [-8.019, -8.019, -1.418], [-8.019, -4.01, -1.418], [-4.01, -4.01, -1.418], [-4.01, -10.024, 0.0], [-4.01, -6.015, 0.0], [-8.019, -10.024, 0.0], [-8.019, -6.015, 0.0], [-8.019, -2.005, 0.0], [-4.01, -2.005, 0.0], [-6.015, -2.005, 1.418], [-10.024, -10.024, 1.418], [-2.005, -2.005, 1.418], [-6.015, -10.024, 1.418], [-6.015, -6.015, 1.418], [-2.005, -6.015, 1.418], [-10.024, -12.029, 2.835], [-10.024, -8.019, 2.835], [-6.015, -12.029, 2.835], [-6.015, -8.019, 2.835], [-6.015, -4.01, 2.835], [-2.005, -4.01, 2.835], [-4.01, -4.01, 4.253], [-8.019, -12.029, 4.253], [-8.019, -4.01, 4.253], [-4.01, -12.029, 4.253], [-4.01, -8.019, 4.253], [-8.019, -8.019, 4.253], [-4.012, -2.012, 5.666], [-8.019, -10.011, 5.669], [-8.017, -2.016, 5.669], [-4.01, -10.018, 5.668], [-4.004, -6.011, 5.676], [-8.023, -6.009, 5.682], [-6.014, -10.004, 7.085], [-10.024, -9.994, 7.084], [-2.007, -6.005, 7.114], [-6.012, -2.023, 7.09], [-6.009, -5.993, 7.094], [-2.007, -2.025, 7.076], [-6.005, -7.99, 8.511], [-10.035, -8.006, 8.544], [-6.007, 0.008, 8.451], [-6.017, -12.036, 8.45], [-2.015, -4.001, 8.545], [-5.995, -4.009, 8.552], [-8.004, -7.996, 9.937], [-4.028, -7.957, 9.979], [-12.025, -12.009, 9.838], [-4.008, -0.033, 9.859], [-8.017, -4.02, 9.957], [-3.999, -4.028, 10.02], [-8.072, -6.02, 11.375], [-4.12, -10.028, 11.279], [-4.008, -6.003, 11.498], [-7.951, -10.074, 11.253], [-7.981, -1.942, 11.268], [-4.025, -1.964, 11.379], [-10.001, -6.032, 13.203], [-6.048, -10.407, 13.04], [-6.099, -5.943, 13.106], [-6.049, -1.615, 13.016], [-1.953, -1.584, 12.91], [-10.042, -10.149, 12.758], [-6.453, -3.753, 14.62], [-9.288, -3.711, 14.809], [-10.245, -11.671, 15.224], [-6.4, -8.227, 14.885], [-5.217, -12.141, 15.33], [-9.441, -8.386, 14.954], [-4.217, -4.195, 16.19], [-10.413, -9.634, 17.657], [-1.738, -2.84, 17.662], [-3.885, -7.128, 16.068], [-7.769, -12.159, 16.72], [-7.403, -4.854, 17.152], [-7.315, -1.023, 17.822], [-2.159, -6.195, 18.453], [-5.378, -9.838, 17.463], [-4.763, -2.298, 18.618], [-7.81, -7.849, 17.568], [-7.513, -3.636, 20.091], [-3.307, -8.327, 20.358], [-1.706, -0.612, 20.047], [-5.138, -5.673, 19.156], [-7.954, -10.684, 19.238], [-8.82, -6.269, 21.272], [-2.809, -11.445, 20.416], [-2.863, -3.879, 20.52], [-6.366, -8.235, 20.277], [-5.102, -1.885, 21.629]]}}, {"contact_face": "(101)", "contact_strains_percent": [6.4, -2.2], "area_angstrom2": 80.4, "formula": "As45Ga40In47", "electron_barrier_eV": 0.9, "hole_barrier_eV": 0.32, "interface_energy_J_per_m2": 0.3, "k_mesh": [4, 4, 1], "largest_force_eV_per_angstrom": 0.04, "relaxation_settled": true, "thickest_mixed_layer_angstrom": 0.0, "contact_atoms": 47, "contact_atoms_over_3.6_angstrom_from_the_semiconductors": 37, "structure_from_the_learned_potential": {"lattice_angstrom": [[4.01, 8.019, 0.0], [-8.019, 4.01, 0.0], [-0.859, 4.615, 40.735]], "species": ["In", "In", "In", "In", "In", "In", "In", "In", "In", "In", "In", "In", "In", "As", "As", "As", "As", "As", "Ga", "Ga", "Ga", "Ga", "Ga", "As", "As", "As", "As", "As", "Ga", "Ga", "Ga", "Ga", "Ga", "As", "As", "As", "As", "As", "Ga", "Ga", "Ga", "Ga", "Ga", "As", "As", "As", "As", "As", "Ga", "Ga", "Ga", "Ga", "Ga", "As", "As", "As", "As", "As", "Ga", "Ga", "Ga", "Ga", "Ga", "As", "As", "As", "As", "As", "Ga", "Ga", "Ga", "Ga", "Ga", "As", "As", "As", "As", "As", "Ga", "Ga", "Ga", "Ga", "Ga", "As", "As", "As", "As", "As", "Ga", "Ga", "Ga", "Ga", "Ga", "As", "As", "As", "As", "As", "In", "In", "In", "In", "In", "In", "In", "In", "In", "In", "In", "In", "In", "In", "In", "In", "In", "In", "In", "In", "In", "In", "In", "In", "In", "In", "In", "In", "In", "In", "In", "In", "In", "In"], "cartesian_positions_angstrom": [[-3.827, 9.776, -15.9], [-0.13, 9.889, -15.825], [-6.26, 4.266, -14.914], [-1.937, 7.601, -14.712], [1.16, 6.395, -15.586], [-1.084, 1.606, -15.667], [-1.794, 4.588, -14.966], [-6.146, 7.291, -15.319], [0.225, 3.994, -12.924], [-3.975, 4.025, -13.096], [-4.364, 7.99, -13.013], [3.464, 8.017, -13.038], [0.489, 7.999, -13.018], [-3.967, 2.02, -11.404], [-4.044, 10.023, -11.394], [-4.021, 5.988, -11.347], [0.005, 1.951, -11.325], [0.032, 6.033, -11.309], [-1.993, 10.014, -10.008], [-6.007, 5.97, -9.914], [-2.008, 6.026, -9.942], [-2.002, 2.048, -9.924], [2.021, 6.001, -9.894], [-2.006, 8.034, -8.536], [-6.016, 3.968, -8.517], [2.008, 8.034, -8.515], [-6.01, 7.993, -8.501], [-2.004, 4.033, -8.497], [0.002, 8.025, -7.104], [4.006, 8.015, -7.092], [-4.013, 4.002, -7.089], [-4.004, 8.016, -7.095], [0.006, 4.012, -7.083], [-4.01, 2.0, -5.669], [-4.009, 6.011, -5.673], [-4.01, 10.02, -5.672], [0.002, 2.001, -5.67], [-0.0, 6.022, -5.673], [2.005, 6.015, -4.253], [-2.005, 2.005, -4.253], [-2.005, 6.015, -4.253], [-2.005, 10.024, -4.253], [-6.015, 6.015, -4.253], [2.005, 8.019, -2.835], [-2.005, 4.01, -2.835], [-2.005, 8.019, -2.835], [-6.015, 4.01, -2.835], [2.005, 4.01, -2.835], [-4.01, 8.019, -1.418], [4.01, 8.019, -1.418], [0.0, 4.01, -1.418], [0.0, 8.019, -1.418], [-4.01, 4.01, -1.418], [-4.01, 10.024, 0.0], [0.0, 2.005, 0.0], [0.0, 6.015, 0.0], [-4.01, 2.005, 0.0], [-4.01, 6.015, 0.0], [-2.005, 6.015, 1.418], [-2.005, 10.024, 1.418], [-6.015, 6.015, 1.418], [2.005, 6.015, 1.418], [-2.005, 2.005, 1.418], [-2.005, 8.019, 2.835], [-6.015, 4.01, 2.835], [2.005, 4.01, 2.835], [2.005, 8.019, 2.835], [-2.005, 4.01, 2.835], [0.0, 4.01, 4.253], [0.0, 8.019, 4.253], [-4.01, 4.01, 4.253], [-4.01, 8.019, 4.253], [0.0, 0.0, 4.253], [0.003, 6.014, 5.672], [-4.017, 2.003, 5.675], [-4.01, 6.013, 5.668], [-4.006, 10.025, 5.671], [-0.01, 2.006, 5.67], [-6.022, 6.012, 7.08], [-2.005, 6.02, 7.089], [2.01, 6.02, 7.091], [-2.015, 2.014, 7.099], [-2.01, 10.023, 7.104], [-5.992, 8.014, 8.488], [-2.03, 4.023, 8.509], [2.004, 8.023, 8.522], [-1.987, 8.016, 8.527], [-6.054, 4.014, 8.516], [0.012, 4.017, 9.871], [0.02, 8.024, 9.966], [-3.995, 8.021, 9.933], [-4.036, 12.013, 9.979], [-4.057, 4.02, 9.922], [0.045, 5.979, 11.329], [-0.024, 2.049, 11.32], [-4.023, 9.977, 11.394], [-4.026, 2.046, 11.362], [-4.04, 6.016, 11.381], [1.996, 5.754, 13.083], [-2.009, 2.446, 12.985], [-1.984, 5.767, 12.95], [-6.069, 6.176, 13.019], [-2.006, 10.015, 13.065], [-6.699, 4.076, 14.935], [2.026, 8.162, 14.719], [1.486, 3.863, 15.32], [-1.462, 4.153, 15.373], [-1.168, 7.838, 14.843], [-2.755, 2.111, 17.133], [-5.24, 4.777, 17.413], [-2.561, 6.126, 17.344], [-4.711, 8.312, 17.548], [-1.887, 9.558, 17.153], [0.653, 6.446, 16.909], [3.552, 7.586, 17.284], [0.29, 2.612, 18.05], [-4.488, 2.666, 19.77], [-0.659, 7.487, 19.484], [-1.832, 4.246, 19.693], [2.121, 1.451, 20.386], [-3.556, 10.385, 20.031], [-3.536, 7.257, 20.501], [2.15, 8.572, 19.907], [1.4, 4.979, 19.929], [-0.276, 9.338, 22.58], [-0.69, 6.243, 22.287], [-0.457, 2.495, 21.816], [-6.473, 4.083, 23.039], [-3.347, 9.044, 22.946], [-3.368, 4.591, 22.485], [2.484, 7.497, 22.812], [-6.328, 8.417, 22.943]]}, "structure_relaxed_in_r2scan": {"lattice_angstrom": [[4.01, 8.019, 0.0], [-8.019, 4.01, 0.0], [-0.764, 4.628, 40.925]], "species": ["In", "In", "In", "In", "In", "In", "In", "In", "In", "In", "In", "In", "In", "As", "As", "As", "As", "As", "Ga", "Ga", "Ga", "Ga", "Ga", "As", "As", "As", "As", "As", "Ga", "Ga", "Ga", "Ga", "Ga", "As", "As", "As", "As", "As", "Ga", "Ga", "Ga", "Ga", "Ga", "As", "As", "As", "As", "As", "Ga", "Ga", "Ga", "Ga", "Ga", "As", "As", "As", "As", "As", "Ga", "Ga", "Ga", "Ga", "Ga", "As", "As", "As", "As", "As", "Ga", "Ga", "Ga", "Ga", "Ga", "As", "As", "As", "As", "As", "Ga", "Ga", "Ga", "Ga", "Ga", "As", "As", "As", "As", "As", "Ga", "Ga", "Ga", "Ga", "Ga", "As", "As", "As", "As", "As", "In", "In", "In", "In", "In", "In", "In", "In", "In", "In", "In", "In", "In", "In", "In", "In", "In", "In", "In", "In", "In", "In", "In", "In", "In", "In", "In", "In", "In", "In", "In", "In", "In", "In"], "cartesian_positions_angstrom": [[-3.858, 9.804, -15.945], [-0.178, 9.947, -15.783], [-6.246, 4.317, -14.968], [-1.949, 7.592, -14.727], [1.085, 6.375, -15.572], [-1.138, 1.577, -15.72], [-1.735, 4.567, -14.896], [-6.18, 7.347, -15.22], [0.266, 4.002, -12.831], [-3.942, 4.016, -13.081], [-4.285, 7.967, -12.979], [3.478, 8.039, -13.04], [0.458, 8.061, -13.033], [-3.982, 2.028, -11.363], [-4.044, 10.038, -11.39], [-4.032, 5.966, -11.308], [0.0, 1.938, -11.285], [0.033, 6.088, -11.304], [-2.012, 10.017, -9.99], [-6.012, 5.962, -9.887], [-2.009, 6.026, -9.936], [-2.009, 2.049, -9.903], [2.025, 6.013, -9.895], [-2.01, 8.033, -8.525], [-6.016, 3.963, -8.493], [2.011, 8.037, -8.498], [-6.012, 8.001, -8.5], [-1.999, 4.038, -8.486], [-0.002, 8.024, -7.098], [4.006, 8.014, -7.079], [-4.009, 4.005, -7.082], [-4.007, 8.017, -7.092], [0.008, 4.012, -7.079], [-4.008, 2.002, -5.667], [-4.01, 6.014, -5.669], [-4.011, 10.018, -5.666], [0.003, 2.004, -5.667], [-0.0, 6.021, -5.67], [2.005, 6.015, -4.253], [-2.005, 2.005, -4.253], [-2.005, 6.015, -4.253], [-2.005, 10.024, -4.253], [-6.015, 6.015, -4.253], [2.005, 8.019, -2.835], [-2.005, 4.01, -2.835], [-2.005, 8.019, -2.835], [-6.015, 4.01, -2.835], [2.005, 4.01, -2.835], [-4.01, 8.019, -1.418], [4.01, 8.019, -1.418], [0.0, 4.01, -1.418], [0.0, 8.019, -1.418], [-4.01, 4.01, -1.418], [-4.01, 10.024, 0.0], [0.0, 2.005, 0.0], [0.0, 6.015, 0.0], [-4.01, 2.005, 0.0], [-4.01, 6.015, 0.0], [-2.005, 6.015, 1.418], [-2.005, 10.024, 1.418], [-6.015, 6.015, 1.418], [2.005, 6.015, 1.418], [-2.005, 2.005, 1.418], [-2.005, 8.019, 2.835], [-6.015, 4.01, 2.835], [2.005, 4.01, 2.835], [2.005, 8.019, 2.835], [-2.005, 4.01, 2.835], [0.0, 4.01, 4.253], [0.0, 8.019, 4.253], [-4.01, 4.01, 4.253], [-4.01, 8.019, 4.253], [0.0, 0.0, 4.253], [-0.001, 6.014, 5.665], [-4.016, 2.001, 5.667], [-4.011, 6.013, 5.662], [-4.006, 10.025, 5.665], [-0.011, 2.003, 5.663], [-6.021, 6.002, 7.064], [-2.007, 6.02, 7.075], [2.008, 6.015, 7.071], [-2.015, 2.001, 7.081], [-2.008, 10.019, 7.089], [-5.991, 8.007, 8.456], [-2.032, 4.015, 8.475], [1.998, 8.013, 8.499], [-1.984, 8.015, 8.509], [-6.045, 4.007, 8.497], [0.009, 4.006, 9.825], [0.019, 8.019, 9.95], [-4.002, 8.01, 9.899], [-4.037, 11.993, 9.937], [-4.043, 4.004, 9.9], [0.04, 5.959, 11.269], [-0.027, 2.032, 11.247], [-4.028, 9.966, 11.337], [-4.015, 2.038, 11.34], [-4.024, 6.004, 11.329], [1.984, 5.788, 13.04], [-1.979, 2.37, 12.968], [-1.973, 5.841, 12.925], [-6.07, 6.116, 12.938], [-2.018, 10.015, 13.018], [-6.798, 4.046, 14.884], [2.062, 8.125, 14.762], [1.496, 3.8, 15.234], [-1.477, 4.165, 15.307], [-1.102, 7.867, 14.836], [-2.803, 2.097, 17.045], [-5.264, 4.919, 17.313], [-2.539, 6.196, 17.292], [-4.792, 8.355, 17.551], [-1.986, 9.596, 17.087], [0.671, 6.356, 16.965], [3.578, 7.605, 17.404], [0.307, 2.645, 18.016], [-4.446, 2.585, 19.644], [-0.75, 7.344, 19.53], [-1.786, 4.192, 19.687], [2.08, 1.364, 20.436], [-3.498, 10.481, 20.311], [-3.626, 7.274, 20.897], [2.145, 8.55, 20.004], [1.535, 4.973, 20.044], [-0.181, 9.386, 22.51], [-0.711, 6.25, 22.361], [-0.488, 2.502, 21.942], [-6.448, 4.181, 23.214], [-3.197, 9.132, 23.246], [-3.329, 4.448, 22.599], [2.415, 7.561, 23.057], [-6.26, 8.491, 23.038]]}}, {"contact_face": "(001)", "contact_strains_percent": [-2.2, -2.2], "area_angstrom2": 80.4, "formula": "As45Ga40In42", "electron_barrier_eV": 0.84, "hole_barrier_eV": 0.39, "interface_energy_J_per_m2": 0.27, "k_mesh": [4, 4, 1], "largest_force_eV_per_angstrom": 0.069, "relaxation_settled": true, "thickest_mixed_layer_angstrom": 0.0, "contact_atoms": 42, "contact_atoms_over_3.6_angstrom_from_the_semiconductors": 32, "structure_from_the_learned_potential": {"lattice_angstrom": [[4.01, 8.019, 0.0], [-8.019, 4.01, 0.0], [1.833, -0.154, 38.712]], "species": ["In", "In", "In", "In", "In", "In", "In", "In", "In", "In", "In", "In", "In", "As", "As", "As", "As", "As", "Ga", "Ga", "Ga", "Ga", "Ga", "As", "As", "As", "As", "As", "Ga", "Ga", "Ga", "Ga", "Ga", "As", "As", "As", "As", "As", "Ga", "Ga", "Ga", "Ga", "Ga", "As", "As", "As", "As", "As", "Ga", "Ga", "Ga", "Ga", "Ga", "As", "As", "As", "As", "As", "Ga", "Ga", "Ga", "Ga", "Ga", "As", "As", "As", "As", "As", "Ga", "Ga", "Ga", "Ga", "Ga", "As", "As", "As", "As", "As", "Ga", "Ga", "Ga", "Ga", "Ga", "As", "As", "As", "As", "As", "Ga", "Ga", "Ga", "Ga", "Ga", "As", "As", "As", "As", "As", "In", "In", "In", "In", "In", "In", "In", "In", "In", "In", "In", "In", "In", "In", "In", "In", "In", "In", "In", "In", "In", "In", "In", "In", "In", "In", "In", "In", "In"], "cartesian_positions_angstrom": [[-2.672, 10.995, -15.151], [0.787, 10.13, -15.408], [-1.8, 8.142, -14.928], [1.926, 6.968, -15.633], [0.014, 1.744, -15.964], [-4.717, 5.39, -15.469], [-1.202, 5.248, -15.495], [-6.271, 8.034, -14.948], [-0.416, 4.007, -12.898], [-3.451, 4.049, -13.064], [-4.035, 8.03, -13.058], [0.405, 7.969, -12.976], [3.481, 7.965, -13.045], [-3.983, 2.033, -11.399], [0.02, 6.012, -11.281], [-3.972, 6.016, -11.379], [-4.04, 10.01, -11.347], [-0.021, 1.936, -11.383], [-1.991, 10.041, -9.984], [-2.003, 6.066, -9.907], [-6.002, 5.982, -9.983], [2.016, 5.969, -9.883], [-2.017, 1.999, -9.927], [2.004, 8.01, -8.505], [-2.003, 8.06, -8.506], [-6.012, 4.003, -8.531], [-1.999, 4.021, -8.522], [-6.016, 7.968, -8.507], [4.01, 8.019, -7.098], [-4.01, 8.016, -7.089], [-4.003, 4.01, -7.103], [0.004, 8.025, -7.085], [-0.006, 4.0, -7.09], [-4.009, 2.01, -5.671], [-4.007, 6.009, -5.672], [-4.011, 10.023, -5.673], [-0.001, 1.999, -5.669], [0.001, 6.012, -5.673], [2.005, 6.015, -4.253], [-2.005, 2.005, -4.253], [-2.005, 6.015, -4.253], [-2.005, 10.024, -4.253], [-6.015, 6.015, -4.253], [2.005, 8.019, -2.835], [-2.005, 4.01, -2.835], [-2.005, 8.019, -2.835], [-6.015, 4.01, -2.835], [2.005, 4.01, -2.835], [-4.01, 8.019, -1.418], [4.01, 8.019, -1.418], [0.0, 4.01, -1.418], [0.0, 8.019, -1.418], [-4.01, 4.01, -1.418], [-4.01, 10.024, 0.0], [0.0, 2.005, 0.0], [0.0, 6.015, 0.0], [-4.01, 2.005, 0.0], [-4.01, 6.015, 0.0], [-2.005, 6.015, 1.418], [-2.005, 10.024, 1.418], [-6.015, 6.015, 1.418], [2.005, 6.015, 1.418], [-2.005, 2.005, 1.418], [-2.005, 8.019, 2.835], [-6.015, 4.01, 2.835], [2.005, 4.01, 2.835], [2.005, 8.019, 2.835], [-2.005, 4.01, 2.835], [0.0, 4.01, 4.253], [0.0, 8.019, 4.253], [-4.01, 4.01, 4.253], [-4.01, 8.019, 4.253], [0.0, 0.0, 4.253], [0.006, 6.012, 5.672], [-4.009, 2.002, 5.67], [-4.006, 6.016, 5.667], [-4.013, 10.024, 5.671], [-0.01, 2.006, 5.673], [-6.017, 6.026, 7.079], [-2.006, 10.02, 7.087], [-2.014, 2.01, 7.104], [2.007, 6.022, 7.101], [-2.001, 6.007, 7.088], [-5.988, 8.022, 8.508], [-6.039, 4.014, 8.487], [1.991, 8.024, 8.538], [-1.972, 8.011, 8.51], [-2.031, 4.014, 8.516], [-4.066, 4.014, 9.924], [0.006, 4.027, 9.888], [-3.962, 8.0, 9.928], [4.007, 8.021, 9.939], [0.001, 8.03, 9.995], [-4.0, 5.996, 11.359], [-0.042, 5.982, 11.373], [-3.978, 10.004, 11.336], [0.001, 2.042, 11.31], [-4.072, 2.045, 11.4], [-2.029, 5.552, 13.066], [-2.002, 2.425, 12.971], [2.005, 5.77, 12.952], [-2.064, 10.127, 13.134], [-6.026, 6.246, 12.998], [-5.393, 8.103, 15.272], [-6.713, 4.286, 15.057], [-2.37, 7.768, 14.966], [-3.846, 5.195, 16.039], [2.324, 8.077, 14.689], [-0.659, 3.765, 15.313], [-4.028, 1.991, 15.581], [0.194, 6.611, 16.212], [-4.57, 9.642, 17.798], [-2.365, 7.477, 18.082], [0.162, 9.236, 18.621], [0.639, 5.849, 19.085], [-6.658, 6.779, 17.729], [-5.988, 3.328, 17.833], [-1.866, 3.924, 18.146], [-1.025, 0.748, 17.492], [1.521, 7.922, 21.109], [-4.929, 8.283, 20.706], [-2.162, 9.861, 20.83], [-1.564, 6.865, 21.125], [-0.138, 3.467, 20.82], [-7.63, 4.5, 20.262], [-4.447, 5.531, 19.468], [-3.24, 3.158, 20.91]]}, "structure_relaxed_in_r2scan": {"lattice_angstrom": [[4.01, 8.019, 0.0], [-8.019, 4.01, 0.0], [2.109, -0.394, 39.017]], "species": ["In", "In", "In", "In", "In", "In", "In", "In", "In", "In", "In", "In", "In", "As", "As", "As", "As", "As", "Ga", "Ga", "Ga", "Ga", "Ga", "As", "As", "As", "As", "As", "Ga", "Ga", "Ga", "Ga", "Ga", "As", "As", "As", "As", "As", "Ga", "Ga", "Ga", "Ga", "Ga", "As", "As", "As", "As", "As", "Ga", "Ga", "Ga", "Ga", "Ga", "As", "As", "As", "As", "As", "Ga", "Ga", "Ga", "Ga", "Ga", "As", "As", "As", "As", "As", "Ga", "Ga", "Ga", "Ga", "Ga", "As", "As", "As", "As", "As", "Ga", "Ga", "Ga", "Ga", "Ga", "As", "As", "As", "As", "As", "Ga", "Ga", "Ga", "Ga", "Ga", "As", "As", "As", "As", "As", "In", "In", "In", "In", "In", "In", "In", "In", "In", "In", "In", "In", "In", "In", "In", "In", "In", "In", "In", "In", "In", "In", "In", "In", "In", "In", "In", "In", "In"], "cartesian_positions_angstrom": [[-2.13, 11.07, -14.875], [0.764, 10.202, -15.74], [-1.943, 8.021, -15.089], [1.95, 7.465, -15.255], [0.176, 1.781, -16.166], [-4.663, 5.864, -15.389], [-1.608, 4.963, -15.431], [-6.354, 8.467, -15.167], [-0.234, 4.04, -12.937], [-3.591, 3.994, -13.079], [-4.163, 8.014, -13.069], [0.082, 7.957, -12.962], [3.765, 7.974, -13.014], [-3.977, 2.009, -11.36], [-0.002, 6.006, -11.235], [-4.002, 5.993, -11.376], [-4.037, 9.985, -11.326], [-0.008, 1.968, -11.362], [-1.998, 10.018, -9.957], [-2.039, 6.038, -9.898], [-5.999, 5.982, -9.955], [2.02, 5.97, -9.87], [-2.002, 1.987, -9.917], [2.009, 8.005, -8.492], [-2.008, 8.037, -8.494], [-6.02, 3.993, -8.518], [-2.01, 4.003, -8.507], [-6.014, 7.969, -8.49], [4.013, 8.012, -7.086], [-4.01, 8.012, -7.077], [-4.012, 3.996, -7.094], [-0.0, 8.012, -7.083], [-0.007, 3.996, -7.086], [-4.011, 1.999, -5.669], [-4.008, 6.002, -5.671], [-4.012, 10.02, -5.667], [-0.001, 1.996, -5.668], [0.0, 6.005, -5.671], [2.005, 6.015, -4.253], [-2.005, 2.005, -4.253], [-2.005, 6.015, -4.253], [-2.005, 10.024, -4.253], [-6.015, 6.015, -4.253], [2.005, 8.019, -2.835], [-2.005, 4.01, -2.835], [-2.005, 8.019, -2.835], [-6.015, 4.01, -2.835], [2.005, 4.01, -2.835], [-4.01, 8.019, -1.418], [4.01, 8.019, -1.418], [0.0, 4.01, -1.418], [0.0, 8.019, -1.418], [-4.01, 4.01, -1.418], [-4.01, 10.024, 0.0], [0.0, 2.005, 0.0], [0.0, 6.015, 0.0], [-4.01, 2.005, 0.0], [-4.01, 6.015, 0.0], [-2.005, 6.015, 1.418], [-2.005, 10.024, 1.418], [-6.015, 6.015, 1.418], [2.005, 6.015, 1.418], [-2.005, 2.005, 1.418], [-2.005, 8.019, 2.835], [-6.015, 4.01, 2.835], [2.005, 4.01, 2.835], [2.005, 8.019, 2.835], [-2.005, 4.01, 2.835], [0.0, 4.01, 4.253], [0.0, 8.019, 4.253], [-4.01, 4.01, 4.253], [-4.01, 8.019, 4.253], [0.0, 0.0, 4.253], [0.003, 6.015, 5.669], [-4.004, 2.006, 5.667], [-4.004, 6.02, 5.665], [-4.008, 10.028, 5.663], [-0.002, 2.009, 5.669], [-6.01, 6.033, 7.074], [-2.003, 10.028, 7.074], [-2.004, 2.02, 7.091], [2.011, 6.033, 7.081], [-2.002, 6.022, 7.086], [-5.976, 8.041, 8.489], [-6.026, 4.02, 8.47], [1.99, 8.034, 8.509], [-1.982, 8.031, 8.502], [-2.011, 4.026, 8.504], [-4.046, 4.015, 9.9], [0.034, 4.058, 9.876], [-3.971, 8.021, 9.927], [4.007, 8.027, 9.895], [0.0, 8.038, 9.961], [-4.003, 5.997, 11.322], [-0.033, 6.02, 11.35], [-3.976, 10.04, 11.316], [0.004, 2.047, 11.243], [-4.055, 2.049, 11.37], [-2.035, 5.634, 13.039], [-1.976, 2.403, 12.914], [2.014, 6.05, 12.962], [-2.04, 10.145, 13.1], [-6.045, 6.076, 12.95], [-5.682, 8.049, 15.1], [-6.49, 4.232, 15.186], [-2.488, 7.853, 14.958], [-3.778, 5.218, 16.18], [2.547, 8.243, 14.799], [-0.927, 3.846, 15.302], [-3.963, 1.969, 15.716], [0.21, 6.618, 15.992], [-4.98, 9.27, 17.773], [-2.333, 7.554, 17.964], [0.18, 9.246, 19.181], [0.218, 5.897, 19.031], [-6.845, 6.525, 17.571], [-6.173, 2.856, 17.949], [-1.961, 3.618, 18.281], [-1.21, 0.431, 17.728], [1.601, 7.461, 21.321], [-4.928, 8.563, 20.865], [-1.914, 9.964, 21.609], [-2.087, 6.924, 21.029], [0.098, 3.347, 20.786], [-7.572, 4.287, 20.351], [-4.528, 5.519, 19.392], [-3.12, 3.434, 21.241]]}}], "notes_on_the_results": {"notes": ["in cells 1, 2, 3 and 4 the two interfaces together are rich in the semiconductor's anions, as the search could choose among a face's endings and add atoms; a real contact with fewer to draw on could have another barrier", "the chemical potentials given are in the middle of the range that the two crystals allow; the search could add or remove atoms at those, as if from a reservoir, and the interface energy includes what that gained; had the two crystals been their only source, with pure elements left over, the same cells would give about 0.6 J/m², or less if those elements reacted in turn", "in 2 of its 4 cells the two crystals have mixed, so the interface isn't abrupt: the barrier there is that of the mixed layer found, and not of the contact's own crystal and face, and the interface energy includes the heat of that reaction, as far as this thin cell and short search let it go", "in cells 2 and 4 the thin contact has sheared, changed its structure or lost its order, as most atoms in its middle have left its crystal's sites, and the interface energy includes what that gained", "the learned potential has this contact's own cell up to 4% from r²SCAN's, so its choice of cells, and the strain energy that the interface energy rests on, are less sure", "the calculated gap is 0.2 to 0.4 eV narrower than the measured one"]}, "run_times": ["structure search with the learned potential PET-MAD, 6 runs (79 to 150 atoms): 376 to 768 s each on 16 vCPUs (AMD EPYC).", "r²SCAN relaxation in our DFT code, 4 runs (84 to 150 atoms): 205 to 808 s each on 16 vCPUs (AMD EPYC, Intel Xeon).", "r²SCAN single point in our DFT code (84 atoms): 396 s on 16 vCPUs (AMD EPYC).", "r²SCAN single point in our DFT code, 3 runs (127 to 150 atoms): 118 to 180 s each on 60 vCPUs (AMD EPYC)."]}